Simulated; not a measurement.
{"formula": "KCu3P3O8F6", "space_group": "C2/c", "property": "electric field gradients and quadrupole couplings", "method": {"name": "r²SCAN+U (U = 3 eV on Cu)", "program": "dft", "known_error": "In our tests on 74 crystals, none a known magnet or with a U, 83 quadrupole couplings lay typically 10% from the measured ones, but small ones can be far off, and in four salts with nearly degenerate d orbitals Fe's Mössbauer splittings were mostly 1.6 to 3 times too large."}, "notes": ["The gradients are for atoms at rest. Vzz is the tensor's principal value of largest size. A coupling is the size of eQVzz/h, for the isotope's tabulated quadrupole moment Q (Stone, IAEA, INDC(NDS)-0833, 2021). A site's number counts its element's sites in the structure's order.", "The gradients are those of the magnetic state, whose order, uneven filling of the orbitals or slight distortion can give a site a gradient or an asymmetry that the structure's symmetry forbids. Where it makes a site's atoms differ, the largest is given. An NQR line leaves out the hyperfine field of that order, which would split it.", "The remaining notes are on the crystal's structure and ground state.", "In our tests on ten oxides and oxychlorides of divalent Cu, the gap in r²SCAN with a U missed measured ones by 0.4 eV on average, and was from 1.0 too narrow to 0.4 too wide.", "r²SCAN+U can choose the wrong magnetic order, or give one to a crystal that really has none."], "caution": "The crystal's structure or ground state is in some doubt; see the notes after the results.", "values": {"sites": {"K": {"Vzz_1e21_V_per_m2": -2.98, "asymmetry": 0.09, "isotope": "39K", "quadrupole_coupling_size_MHz": 4.35, "highest_NQR_line_MHz": 2.18}, "Cu1": {"Vzz_1e21_V_per_m2": -18.1, "asymmetry": 0.6, "Vzz_axis": "at 90° to its shortest bond (to F)", "isotope": "63Cu", "quadrupole_coupling_size_MHz": 96.5, "highest_NQR_line_MHz": 51.1}, "Cu2": {"Vzz_1e21_V_per_m2": -24.4, "asymmetry": 0.45, "Vzz_axis": "towards a neighbouring F", "isotope": "63Cu", "quadrupole_coupling_size_MHz": 130, "highest_NQR_line_MHz": 67.0}, "P1": {"Vzz_1e21_V_per_m2": -8.82, "asymmetry": 0.61}, "P2": {"Vzz_1e21_V_per_m2": 7.36, "asymmetry": 0.35}, "O1": {"Vzz_1e21_V_per_m2": 9.22, "asymmetry": 0.4, "isotope": "17O", "quadrupole_coupling_size_MHz": 5.71, "highest_NQR_line_MHz": 1.66}, "O2": {"Vzz_1e21_V_per_m2": 9.38, "asymmetry": 0.53, "isotope": "17O", "quadrupole_coupling_size_MHz": 5.81, "highest_NQR_line_MHz": 1.66}, "O3": {"Vzz_1e21_V_per_m2": 9.78, "asymmetry": 0.72, "isotope": "17O", "quadrupole_coupling_size_MHz": 6.06, "highest_NQR_line_MHz": 1.68}, "O4": {"Vzz_1e21_V_per_m2": 9.44, "asymmetry": 0.4, "isotope": "17O", "quadrupole_coupling_size_MHz": 5.84, "highest_NQR_line_MHz": 1.7}, "F1": {"Vzz_1e21_V_per_m2": 17.4, "asymmetry": 0.07}, "F2": {"Vzz_1e21_V_per_m2": 17.1, "asymmetry": 0.04}, "F3": {"Vzz_1e21_V_per_m2": 9.32, "asymmetry": 0.34}}}, "structure": {"cell": {"a": 19.052, "b": 7.609, "c": 7.718, "beta": 102.37}, "sites": [["K", "4e", 0, 0.1752, 0.25], ["Cu", "4c", 0.25, 0.25, 0], ["Cu", "8f", 0.1637, 0.4725, 0.3149], ["P", "4e", 0, 0.6286, 0.25], ["P", "8f", 0.1729, 0.173, 0.5887], ["O", "8f", 0.0606, 0.4709, 0.7065], ["O", "8f", 0.1325, 0.2671, 0.4254], ["O", "8f", 0.1941, 0.2915, 0.7511], ["O", "8f", 0.2329, 0.0548, 0.5621], ["F", "8f", 0.0273, 0.2354, 0.9006], ["F", "8f", 0.1131, 0.0469, 0.6339], ["F", "8f", 0.1706, 0.349, 0.0704]], "relaxed_in": "r²SCAN+U (U = 3 eV on Cu)", "starting_structure": "a calculated one from the Materials Project"}, "ground_state": {"method": "r²SCAN+U", "program": "dft", "energy_above_hull_meV_per_atom": 19, "magnetic_order": "ferromagnetic", "kind_of_order_is_decided_in_this_method": false}, "notes_on_the_results": {"notes": ["By Löwdin's projections, Cu1's d orbitals hold 9.19 electrons, and dxy + dx²−y² − (dxz + dyz)/2 − dz² is −0.70, with z along the axis of Vzz; Cu2's d orbitals hold 9.18 electrons, and dxy + dx²−y² − (dxz + dyz)/2 − dz² is −0.74, with z along the axis of Vzz. These counts move charge from anions to cations, so they compare only between sites with like neighbours, and to about 0.03 electron. A positive imbalance makes Vzz more positive, but uneven p orbitals, which aren't counted, often outweigh it.", "The remaining notes are on the crystal's structure and ground state.", "The magnetic order is undecided, since the lowest states are too close to rank with confidence.", "The electrons with a U may settle in several states, and this is the lowest that a search found in this cell."]}, "run_times": {"this_property": ["r²SCAN+U single point with electric field gradients (42 atoms, 100 k-points, spin-polarised): 1.9 min on 16 vCPUs (AMD EPYC).", "r²SCAN+U single point (42 atoms, 100 k-points, spin-polarised): 2.1 min on 16 vCPUs (AMD EPYC).", "Together these used 63 vCPU-minutes."]}}